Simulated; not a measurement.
{"material": "amorphous Si₂N₂O", "defect": "Ni in place of Si", "method": "These results are calculated by density functional theory, in the hybrid HSE06 unless a key names another functional. The film is modelled by 6 periodic cells, with no surface, which were chosen from 32 for a low energy, a wide gap and few dangling bonds. First the learned potential PET-MAD-S 1.6 quenched 1 from the melt at about 60 K/ps, with springs to keep hot anions from pairing; learned NEP potentials quenched 5 from the melt at about 4 K/ps and a chosen density, with springs against gas molecules, and the learned PET-MAD-S 1.6 annealed those. r²SCAN then aged each by keeping whichever of over 100 local disturbances lowered it, and r²SCAN+rVV10 relaxed it to zero stress. Plain r²SCAN then relaxed its atoms once more. Each site is a random Si atom of a cell. The film only relaxes about the defect, and isn't melted or annealed with it, so an impurity that was there during growth may be bonded otherwise. Our plane-wave PAW DFT code relaxed each charge at fixed volume and spin, first in r²SCAN (500 eV) from distorted starts and from the neighbouring charges' structures, and then in HSE06 (450 eV) from the best of those, at the k-point (¼, ¼, ¼), with Γ too for the band edges. Spin–orbit coupling and zero-point motion are left out. Charged cells have Kumagai and Oba's correction, and vertical levels that of Gake et al., both in our own code, with the film's dielectric constants from perturbation theory in r²SCAN, at Γ in one to three of its cells. A carrier that is trapped away from the defect gets a point charge of its own, even in a neutral cell. Where such a neutral has one pair and no spin, the defect's point charge is shifted by the dipole of the ions' moves. With a distant carrier the correction is rough, and can be off by more than the error stated below.", "known_error": "In our tests, mostly on vacancies, H and main-group guests in oxides and nitrides, a site's thermodynamic level in HSE06 moved by 0.05 eV in VASP at the same structures (root mean square), by 0.2 in a cell four times as large, and by 0.2 with 60% more starts, which moved a mean of six sites by 0.1. Most hardly moved, and a few by 1 eV or more. Those starts moved HSE06's vertical levels by 0.4 eV, and formation energies in both HSE06 and r²SCAN by 0.2, apart from two sites in Si₃N₄. Where we compared them, HSE06's gaps of such cells lay from about 1.5 eV under measured ones (SiO₂ and AlN) to about 1 over (Nb₂O₅), so whether a level near an edge is in a real film's gap isn't settled.", "check_against_measurements": "We found no measured level of an identified defect in an amorphous nitride. In HSE06, eleven vertical levels in amorphous oxides were 0.9 eV from measured absorption, photoemission and detrapping energies (root mean square), which misses our bar of 0.6, though an absorption also has the attraction that these leave out. The error in a change was 1.2 eV, against 2.1 for predicting none. HSE06's thermodynamic levels in two silicate glasses failed against redox potentials in melts: under 80% of pairs were in order, and changes were worse than predicting none. A melt compensates each charge and these cells don't, and the errors follow the defect's charge, by about 1 eV for each unit.", "definitions": "A level is the Fermi level at which two relaxed charges are equal in energy, whatever barrier lies between them. A vertical level keeps the atoms of its first charge, and has no attraction between electron and hole. Each method's edges are its own highest filled and lowest empty levels of the same cell with nothing added. They can be tail states, and they and the film's own traps can lie on the miscoordinated atoms that a fast quench leaves. U is the level at which a charge gains an electron less that at which it loses one. It is given only at sites where every carrier is on or beside the defect, and the spin on the Ni changes in both steps with no bond between anions made or broken, so its mean needn't be the difference of the mean levels. A carrier counts as spread if under about half of it lies in a sphere of 15 atoms' volume. So small a cell can't hold a shallow, hydrogen-like state. A state with no unpaired electron is spin-restricted. Some vertical levels' final states were also tried with two unpaired electrons, of parallel or opposed spins, and the lowest that is on or beside the defect counts. Each method has its own state of each charge, which is the lowest that it found before any correction, except that one with a spread carrier has to be 0.7 eV lower to count, and one with a carrier trapped elsewhere 0.5 eV. Charges that weren't tried can be lower, as the film itself can trap further carriers. A bond is any contact within 0.45 Å of the covalent radii's sum that no third atom bridges at over 80°. But two cations, or two anions, that have two N or O neighbours in common count as bonded only if they share a filled orbital near the gap. Formation energies have the Fermi level at the method's own valence edge, and exchange atoms with fcc Ni and Si. They leave out what the glass itself gained, where undoing the defect shows a gain. If the Ni held all the change, its formal valence would be the charge plus 4. An atom's spin or share is that in its Voronoi cell. Where a state lists contacts between the film's cations, two that have an N or O neighbour in common appear only if they share a filled orbital near the gap. A real bond can be missing from that list.", "charges_tried": ["+1", "0", "−1", "−2"], "charges_left_out_as_too_large_for_the_cell": ["−3"], "site": "4 of 6", "place_angstrom": [7.34, 8.14, 6.09], "bonds_of_the_Si_that_was_there_in_r2scan": "N at 1.60, O at 1.64, N at 1.67, O at 1.97 Å", "the_host_cells_atoms_by_number_of_bonds_in_r2scan": {"N": {"2": 1, "3": 42, "4": 1}, "O": {"2": 21, "3": 1}, "Si": {"4": 43, "5": 1}}, "structure_before_relaxing_made_from_the_r2scan_host": {"lattice_angstrom": [[10.914, -0.054, 0.13], [-0.053, 10.966, 0.241], [0.13, 0.241, 10.804]], "positions_angstrom": {"N1": [7.07, 7.89, 7.65], "N2": [8.35, 8.56, 3.06], "N3": [9.15, 5.31, 3.82], "N4": [4.66, 2.95, 1.29], "N5": [0.16, 7.31, 9.92], "N6": [0.18, 7.77, 3.77], "N7": [9.4, 1.36, 2.13], "N8": [4.72, 7.59, 9.45], "N9": [7.15, 4.11, 5.3], "N10": [1.96, 6.48, 0.44], "N11": [10.13, 6.5, 1.86], "N12": [2.48, 6.41, 8.42], "N13": [0.32, 10.53, 9.38], "N14": [7.04, 9.57, 5.29], "N15": [10.69, 0.41, 7.08], "N16": [4.58, 2.88, 9.33], "N17": [0.65, 8.8, 1.21], "N18": [1.11, 5.06, 3.79], "N19": [4.57, 0.67, 7.57], "N20": [6.7, 1.43, 5.86], "N21": [6.26, 9.37, 9.93], "N22": [10.74, 10.15, 3.73], "N23": [9.74, 8.45, 8.15], "N24": [2.72, 9.41, 2.91], "N25": [6.81, 4.29, 10.28], "N26": [9.08, 0.67, 4.9], "N27": [0.22, 2.04, 4.36], "N28": [8.83, 8.58, 10.92], "N29": [4.14, 2.86, 6.56], "N30": [2.09, 1.67, 8.58], "N31": [4.63, 4.91, 4.65], "N32": [6.81, 4.12, 2.55], "N33": [9.22, 5.74, 6.67], "N34": [9.28, 2.9, 6.58], "N35": [4.42, 7.42, 1.33], "N36": [1.86, 0.17, 0.3], "N37": [9.03, 4.03, 0.93], "N38": [4.16, 11.0, 5.42], "N39": [3.83, 0.69, 2.48], "N40": [4.1, 5.25, 10.42], "N41": [7.07, 0.14, 3.15], "N42": [5.15, 9.08, 3.41], "N43": [2.75, 3.19, 3.56], "N44": [4.99, 5.14, 7.8], "O45": [4.12, 9.87, 0.55], "O46": [9.26, 8.27, 5.68], "O47": [2.71, 5.19, 6.16], "O48": [7.08, 1.91, 0.96], "O49": [8.5, 10.62, 9.13], "O50": [2.2, 10.32, 7.25], "O51": [0.53, 4.55, 7.42], "O52": [0.39, 3.21, 2.02], "O53": [0.66, 7.03, 6.59], "O54": [3.16, 6.91, 3.8], "O55": [2.4, 3.08, 10.89], "O56": [7.64, 10.5, 0.95], "O57": [7.62, 6.35, 1.67], "O58": [9.33, 3.99, 8.99], "O59": [6.92, 3.19, 7.84], "O60": [5.27, 2.46, 3.88], "O61": [7.24, 6.82, 5.12], "O62": [8.61, 6.26, 9.69], "O63": [4.64, 9.01, 7.33], "O64": [10.91, 2.27, 10.65], "O65": [2.31, 8.95, 9.78], "O66": [3.49, 5.1, 2.18], "Si67": [10.14, 1.57, 5.9], "Si68": [4.92, 8.69, 10.79], "Si69": [10.18, 0.81, 3.57], "Si70": [3.12, 10.66, 1.51], "Si71": [9.83, 4.28, 7.47], "Si72": [10.1, 2.67, 1.21], "Si73": [4.06, 10.4, 3.85], "Si74": [8.49, 4.71, 10.17], "Si75": [4.24, 4.56, 6.29], "Si76": [5.95, 3.99, 4.05], "Si77": [0.45, 7.12, 0.78], "Si78": [3.76, 2.05, 8.1], "Si79": [3.02, 5.13, 3.75], "Si80": [7.46, 0.29, 4.84], "Si81": [9.49, 7.61, 9.65], "Si82": [1.08, 3.31, 3.5], "Si83": [1.27, 9.93, 10.63], "Si84": [4.96, 1.43, 6.0], "Si85": [6.85, 9.4, 3.58], "Si86": [3.91, 3.59, 10.72], "Si87": [3.82, 10.33, 7.02], "Si88": [7.53, 2.85, 6.39], "Si89": [4.01, 2.37, 2.79], "Si90": [1.83, 7.37, 9.63], "Si91": [4.12, 6.09, 8.93], "Si92": [8.19, 5.49, 5.26], "Si93": [9.91, 10.19, 8.44], "Si94": [7.82, 0.76, 1.75], "Si95": [9.74, 8.76, 4.12], "Si96": [0.96, 9.08, 2.88], "Si97": [5.79, 8.5, 8.45], "Si98": [8.3, 4.97, 2.28], "Si99": [8.69, 7.56, 1.66], "Si100": [5.88, 3.93, 8.82], "Si101": [3.5, 6.02, 0.91], "Si102": [1.57, 5.78, 7.13], "Si103": [6.31, 3.32, 1.07], "Si104": [1.55, 1.88, 10.25], "Si105": [3.93, 7.98, 2.88], "Si106": [10.0, 7.32, 6.88], "Si107": [7.79, 9.88, 10.4], "Si108": [1.26, 0.34, 7.84], "Si109": [10.73, 6.05, 3.49], "Ni110": [7.34, 8.14, 6.09]}}, "gap_in_hse06_ev": 4.78, "gap_in_r2scan_ev": 3.81, "levels": [{"charges": "+1/0", "above_valence_edge_in_hse06_ev": 0.92, "below_conduction_edge_in_hse06_ev": 3.86, "above_valence_edge_in_r2scan_ev": 0.42, "notes_on_hse06": ["Here the spin changes on the atoms beside the Ni, and hardly on the Ni itself."]}, {"charges": "0/−1", "above_valence_edge_in_hse06_ev": 2.49, "below_conduction_edge_in_hse06_ev": 2.29, "above_valence_edge_in_r2scan_ev": 1.64}, {"charges": "−1/−2", "above_valence_edge_in_hse06_ev": 3.17, "below_conduction_edge_in_hse06_ev": 1.6, "above_valence_edge_in_r2scan_ev": 2.49}], "vertical_levels": [{"from_charge": "+1", "to_charge": "0", "above_valence_edge_in_hse06_ev": 1.96, "below_conduction_edge_in_hse06_ev": 2.82}, {"from_charge": "0", "to_charge": "−1", "above_valence_edge_in_hse06_ev": 3.48, "below_conduction_edge_in_hse06_ev": 1.3}, {"from_charge": "−1", "to_charge": "0", "above_valence_edge_in_hse06_ev": 1.49, "below_conduction_edge_in_hse06_ev": 3.29}, {"from_charge": "−1", "to_charge": "−2", "above_valence_edge_in_hse06_ev": 4.82, "below_conduction_edge_in_hse06_ev": -0.05, "notes_on_hse06": ["Here it lies within the conduction band."]}, {"from_charge": "−2", "to_charge": "−1", "above_valence_edge_in_hse06_ev": 2.08, "below_conduction_edge_in_hse06_ev": 2.7}], "states_in_hse06": [{"charge": "+1", "unpaired_electrons": 1, "carriers": "on or beside the defect", "lowest_of_the_charges_tried_at_fermi_levels": "below 0.92 eV", "formation_energy_in_r2scan_ev": 3.49, "correction_included_in_hse06_ev": 0.37, "bonds_of_the_added_Ni": "N at 1.93, O at 2.06, N at 2.08 Å", "new_bonds_between_anions": ["N1–N14 at 1.27 Å"], "atoms_with_most_spin": [{"atom": "Ni110", "spin": 1.17}, {"atom": "N14", "spin": -0.17, "from_the_added_atom_angstrom": 2.9, "bonds": "N at 1.27, Si at 1.91, Si at 1.99 Å"}], "other_minima": [{"uncorrected_energy_over_this_in_hse06_ev": 0.17, "unpaired_electrons": 3, "carriers": "some trapped elsewhere in the film"}], "unpaired_electrons_tried_in_either_method": [1, 3, 5], "starts": {"HSE06": 6, "r²SCAN": 33}, "largest_force_ev_per_angstrom": 0.015, "relaxed_positions_of_atoms_that_moved_over_0.15_angstrom": {"N1": [6.65, 8.65, 6.83], "N2": [8.44, 8.44, 3.25], "N6": [0.31, 7.7, 3.69], "N7": [9.28, 1.24, 2.23], "N8": [4.89, 7.63, 9.35], "N14": [6.98, 9.34, 5.81], "N20": [6.78, 1.47, 5.99], "N23": [9.46, 8.5, 8.22], "N24": [2.74, 9.24, 2.66], "N26": [9.09, 0.51, 4.96], "N33": [9.1, 5.83, 6.66], "N38": [4.51, 11.03, 5.39], "N39": [4.14, 0.54, 2.47], "N41": [6.84, 0.1, 3.44], "N42": [5.33, 8.81, 3.64], "N44": [5.09, 5.29, 7.71], "O45": [4.3, 9.85, 0.53], "O46": [9.47, 8.41, 5.68], "O48": [6.99, 1.8, 1.12], "O49": [8.6, 10.76, 9.38], "O50": [2.14, 10.56, 7.01], "O52": [0.32, 3.06, 2.07], "O53": [0.57, 7.11, 6.73], "O56": [7.46, 10.37, 1.17], "O61": [7.09, 6.81, 4.91], "O63": [4.34, 9.07, 7.38], "O64": [10.91, 2.12, 10.74], "Si70": [3.26, 10.53, 1.58], "Si72": [10.03, 2.52, 1.26], "Si73": [5.08, 10.59, 3.81], "Si80": [7.45, 0.24, 5.03], "Si85": [6.95, 8.32, 4.19], "Si87": [3.75, 10.47, 6.87], "Si94": [7.67, 0.63, 1.97], "Si95": [9.93, 8.71, 4.16], "Si97": [5.64, 8.85, 8.37], "Si106": [9.89, 7.44, 6.89], "Ni110": [6.24, 6.76, 6.79]}}, {"charge": "0", "unpaired_electrons": 2, "carriers": "on or beside the defect", "lowest_of_the_charges_tried_at_fermi_levels": "above 0.92 eV and below 2.49 eV", "formation_energy_in_r2scan_ev": 3.9, "bonds_of_the_added_Ni": "N at 1.97, N at 2.09, O at 2.09 Å", "new_bonds_between_anions": ["N1–N14 at 1.37 Å"], "atoms_with_most_spin": [{"atom": "Ni110", "spin": 1.07}, {"atom": "N1", "spin": 0.52, "from_the_added_atom_angstrom": 2.0, "bonds": "N at 1.37, Si at 1.77, Ni at 1.97 Å"}, {"atom": "N14", "spin": 0.25, "from_the_added_atom_angstrom": 2.9, "bonds": "N at 1.37, Si at 1.82, Si at 1.84 Å"}], "unpaired_electrons_tried_in_either_method": [0, 2, 4], "starts": {"HSE06": 1, "r²SCAN": 33}, "largest_force_ev_per_angstrom": 0.027, "relaxed_positions_of_atoms_that_moved_over_0.15_angstrom": {"N1": [6.77, 8.68, 6.92], "N2": [8.43, 8.44, 3.27], "N6": [0.31, 7.71, 3.68], "N7": [9.28, 1.23, 2.23], "N8": [4.9, 7.63, 9.34], "N14": [6.98, 9.39, 5.77], "N15": [10.6, 0.48, 7.18], "N23": [9.5, 8.49, 8.24], "N24": [2.74, 9.24, 2.65], "N26": [9.08, 0.52, 4.95], "N38": [4.46, 11.05, 5.39], "N39": [4.15, 0.53, 2.46], "N41": [6.84, 0.1, 3.44], "N42": [5.32, 8.82, 3.63], "N43": [2.75, 3.06, 3.47], "N44": [5.1, 5.27, 7.72], "O45": [4.29, 9.85, 0.51], "O46": [9.52, 8.41, 5.69], "O48": [7.0, 1.8, 1.12], "O49": [8.6, 10.76, 9.39], "O50": [2.14, 10.57, 7.01], "O52": [0.31, 3.07, 2.07], "O53": [0.58, 7.1, 6.75], "O56": [7.46, 10.37, 1.16], "O61": [7.08, 6.83, 4.94], "O63": [4.32, 9.07, 7.38], "O64": [10.92, 2.12, 10.75], "Si70": [3.26, 10.52, 1.57], "Si72": [10.02, 2.52, 1.26], "Si73": [5.08, 10.59, 3.83], "Si80": [7.45, 0.16, 5.06], "Si85": [6.94, 8.37, 4.26], "Si87": [3.75, 10.47, 6.87], "Si94": [7.66, 0.63, 1.98], "Si95": [9.92, 8.71, 4.17], "Si97": [5.68, 8.82, 8.3], "Si106": [9.9, 7.43, 6.91], "Ni110": [6.27, 6.78, 6.86]}}, {"charge": "−1", "unpaired_electrons": 1, "carriers": "on or beside the defect", "lowest_of_the_charges_tried_at_fermi_levels": "above 2.49 eV and below 3.17 eV", "formation_energy_in_r2scan_ev": 5.54, "correction_included_in_hse06_ev": 0.13, "bonds_of_the_added_Ni": "N at 1.87, N at 2.13, Si at 2.28 Å", "new_bonds_between_anions": ["N1–N14 at 1.47 Å"], "atoms_with_most_spin": [{"atom": "Ni110", "spin": 0.88}, {"atom": "N1", "spin": 0.15, "from_the_added_atom_angstrom": 1.9, "bonds": "N at 1.47, Si at 1.75, Ni at 1.87 Å"}], "unpaired_electrons_tried_in_either_method": [1, 3], "starts": {"HSE06": 1, "r²SCAN": 29}, "largest_force_ev_per_angstrom": 0.021, "relaxed_positions_of_atoms_that_moved_over_0.15_angstrom": {"N1": [6.9, 8.67, 7.0], "N2": [8.43, 8.46, 3.26], "N6": [0.31, 7.71, 3.69], "N7": [9.28, 1.23, 2.22], "N14": [6.97, 9.4, 5.73], "N15": [10.6, 0.49, 7.18], "N17": [0.52, 8.82, 1.13], "N23": [9.57, 8.5, 8.26], "N24": [2.72, 9.24, 2.65], "N33": [9.08, 5.83, 6.66], "N38": [4.43, 11.07, 5.39], "N39": [4.14, 0.53, 2.46], "N41": [6.83, 0.12, 3.43], "N42": [5.31, 8.83, 3.62], "N43": [2.75, 3.05, 3.47], "N44": [5.12, 5.3, 7.73], "O45": [4.27, 9.85, 0.51], "O46": [9.53, 8.43, 5.7], "O48": [7.01, 1.81, 1.11], "O49": [8.58, 10.74, 9.38], "O50": [2.14, 10.57, 7.04], "O52": [0.31, 3.08, 2.07], "O53": [0.57, 7.07, 6.73], "O56": [7.45, 10.37, 1.14], "O61": [7.09, 6.81, 4.83], "O63": [4.33, 9.06, 7.37], "O64": [10.92, 2.14, 10.74], "Si70": [3.26, 10.52, 1.58], "Si72": [10.02, 2.52, 1.26], "Si73": [5.08, 10.59, 3.84], "Si80": [7.45, 0.1, 5.06], "Si85": [6.92, 8.38, 4.29], "Si87": [3.76, 10.45, 6.88], "Si94": [7.65, 0.62, 1.97], "Si95": [9.91, 8.72, 4.17], "Si97": [5.7, 8.7, 8.27], "Si106": [9.89, 7.44, 6.91], "Ni110": [6.42, 6.87, 7.13]}}, {"charge": "−2", "unpaired_electrons": 2, "carriers": "on or beside the defect", "lowest_of_the_charges_tried_at_fermi_levels": "above 3.17 eV", "formation_energy_in_r2scan_ev": 8.03, "correction_included_in_hse06_ev": 0.76, "bonds_of_the_added_Ni": "N at 1.79, N at 2.04, O at 2.08 Å", "atoms_with_most_spin": [{"atom": "Ni110", "spin": 1.17}, {"atom": "N1", "spin": 0.65, "from_the_added_atom_angstrom": 1.8, "bonds": "Si at 1.66, Ni at 1.79 Å"}], "unpaired_electrons_tried_in_either_method": [0, 2], "starts": {"HSE06": 2, "r²SCAN": 24}, "largest_force_ev_per_angstrom": 0.024, "relaxed_positions_of_atoms_that_moved_over_0.15_angstrom": {"N1": [6.94, 7.54, 7.65], "N2": [8.44, 8.45, 3.21], "N6": [0.29, 7.73, 3.67], "N14": [7.1, 9.59, 5.51], "N17": [0.51, 8.82, 1.12], "N23": [9.6, 8.52, 8.22], "N24": [2.7, 9.24, 2.67], "N38": [4.46, 11.05, 5.4], "N39": [4.09, 0.56, 2.49], "N41": [6.79, 0.36, 3.29], "N42": [5.32, 8.88, 3.59], "O46": [9.55, 8.41, 5.67], "O49": [8.56, 10.71, 9.31], "O50": [2.28, 10.43, 7.13], "O53": [0.56, 7.07, 6.73], "O56": [7.49, 10.44, 1.08], "O61": [7.09, 6.85, 4.84], "Si70": [3.22, 10.54, 1.61], "Si73": [5.13, 10.63, 3.83], "Si85": [6.95, 8.48, 4.31], "Si94": [7.66, 0.71, 1.87], "Si106": [9.87, 7.44, 6.89], "Ni110": [6.09, 6.37, 6.6]}}]}